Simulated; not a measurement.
{"formula": "SrNi2Cu3", "space_group": "Cmcm", "property": "electric field gradients and quadrupole couplings", "method": {"name": "r²SCAN", "program": "our DFT code", "known_error": "In our tests on 74 crystals, 83 quadrupole couplings of various elements lay typically 10% from the measured ones, and within 25% four times in five, though small ones can be far off."}, "notes": ["The gradients are for atoms at rest. Vzz is the tensor's principal value of largest size. A coupling is the size of eQVzz/h, for the isotope's tabulated quadrupole moment Q (Stone, IAEA, INDC(NDS)-0833, 2021). A site's number counts its element's sites in the structure's order.", "The gradient at Ni is less sure than the known error says. In our repeats of gradients over 0.3 × 10²¹ V/m² that passed our other checks, our DFT code's and VASP's sizes differed by over a quarter at 17 of 48 sites of Ni and 12 of 44 of Ir, against 4% of all others."], "caution": "Some of these results are doubtful; see the notes after them.", "values": {"sites": {"Sr": {"Vzz_1e21_V_per_m2": -6.35, "asymmetry": 0.21, "isotope": "87Sr", "quadrupole_coupling_size_MHz": 46.8, "highest_NQR_line_MHz": 7.77}, "Ni": {"Vzz_1e21_V_per_m2": -0.5, "asymmetry": 0.53, "isotope": "61Ni", "quadrupole_coupling_size_MHz": 1.96, "highest_NQR_line_MHz": 1.03}, "Cu1": {"Vzz_1e21_V_per_m2": -4.24, "asymmetry": 0.8, "Vzz_axis": "along a", "isotope": "63Cu", "quadrupole_coupling_size_MHz": 22.6, "highest_NQR_line_MHz": 12.4}, "Cu2": {"Vzz_1e21_V_per_m2": 4.39, "asymmetry": 0.64, "Vzz_axis": "at 84° to its shortest bond (to Ni)", "isotope": "63Cu", "quadrupole_coupling_size_MHz": 23.3, "highest_NQR_line_MHz": 12.4}}}, "structure": {"cell": {"a": 9.778, "b": 7.967, "c": 4.843}, "sites": [["Sr", "4c", 0, 0.1791, 0.25], ["Ni", "8e", 0.2913, 0, 0], ["Cu", "4c", 0, 0.5673, 0.25], ["Cu", "8g", 0.2015, 0.7635, 0.25]], "relaxed_in": "r²SCAN", "starting_structure": "a calculated one from the Alexandria database"}, "ground_state": {"method": "r²SCAN", "program": "our DFT code", "energy_above_hull_meV_per_atom": 27, "magnetic_order": "none"}, "notes_on_the_results": {"notes": ["By Löwdin's projections, Cu1's d orbitals hold 9.77 electrons, and dxy + dx²−y² − (dxz + dyz)/2 − dz² is +0.04, with z along the axis of Vzz; Cu2's d orbitals hold 9.75 electrons, and dxy + dx²−y² − (dxz + dyz)/2 − dz² is −0.04, with z along the axis of Vzz. These counts move charge from anions to cations, so they compare only between sites with like neighbours, and to about 0.03 electron. A positive imbalance makes Vzz more positive, but uneven p orbitals, which aren't counted, often outweigh it.", "At Sr and Ni, a coarser mesh of k-points may change the gradient by up to a quarter, or by 0.04 × 10²¹ V/m² where it is small.", "Where the asymmetry is near 1, Vzz's sign and axis say little."]}, "run_times": {"this_property": ["Our DFT code, r²SCAN single point with electric field gradients, 2 runs (12 atoms): 8 s (480 k-points) and 39 s (1,000 k-points) on 16 vCPUs.", "Our DFT code, r²SCAN single point (12 atoms, 480 k-points): 11 s on 16 vCPUs (AMD EPYC).", "Together these used 15 vCPU-minutes."]}}